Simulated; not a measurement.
{"formula": "Li2Fe3SnO8", "space_group": "Cc", "property": "refractive index and optical absorption", "method": {"name": "r²SCAN+U by independent particles, moved to HSE06's gap, without excitons, local fields, phonons or spin–orbit coupling", "program": "dft", "known_error": "We have no test on magnets, and in our tests on 54 other crystals with direct gaps over 1.2 eV, it missed the refractive index measured below the gap by 3% on average."}, "notes": ["HSE06 can hold up moments and open a false gap in a compound that is really a metal, as many with one d electron or a mixed valence are.", "The onsets share the error of HSE06's gap. In our tests on 44 magnetic insulators of 3d metals, HSE06 missed the measured gap, mostly an edge of absorption, by 0.7 eV on average, and was usually too wide.", "Coordinates of k are in the reciprocal axes of the conventional cell.", "The remaining notes are on the crystal's structure and ground state.", "In our tests on oxides, the gap in r²SCAN with a U missed measured ones by 0.5 eV on average, and was about as often too wide as too narrow.", "r²SCAN+U can choose the wrong magnetic order, or give one to a crystal that really has none."], "caution": "Some of these results are doubtful; see the notes after them.", "values": {"refractive_index_at_long_wavelengths": 2.4, "electronic_permittivity": 5.76, "refractive_index_at_589_nm": 2.12, "refractive_index_at_589_nm_by_polarisation": {"at 32° from a": 1.77, "at 31° from c": 2.05, "along b": 2.53}, "birefringence_at_long_wavelengths": 0.353, "birefringence_at_589_nm": 0.761, "abbe_number": null, "onset_of_direct_absorption_at_1_per_μm_eV": 1.55, "onset_above_band_gap_eV": 0.33, "onset_of_direct_absorption_at_10_per_μm_eV": 1.57, "direct_absorption_at_589_nm_per_μm": 11, "efficiency_of_an_ideal_solar_cell_0.5_μm_thick_by_direct_absorption_percent": 23.0}, "structure": {"cell": {"a": 5.966, "b": 10.189, "c": 9.651, "beta": 91.05}, "sites": [["Li", "4a", 0, 0.0032, 0], ["Li", "4a", 0.0012, 0.3344, 0.5982], ["Fe", "4a", 0.0046, 0.1691, 0.2811], ["Fe", "4a", 0.2471, 0.4163, 0.2775], ["Fe", "4a", 0.256, 0.0855, 0.7776], ["Sn", "4a", 0.0069, 0.3308, 0.0029], ["O", "4a", 0.0048, 0.3231, 0.3851], ["O", "4a", 0.0061, 0.1614, 0.8915], ["O", "4a", 0.2325, 0.2589, 0.1524], ["O", "4a", 0.2368, 0.0846, 0.3952], ["O", "4a", 0.2546, 0.4221, 0.8967], ["O", "4a", 0.2869, 0.2493, 0.6571], ["O", "4a", 0.4935, 0.0185, 0.6513], ["O", "4a", 0.4998, 0.4906, 0.6871]], "relaxed_in": "r²SCAN+U (U = 2.5 eV on Fe)", "starting_structure": "a calculated one from the Materials Project"}, "ground_state": {"method": "r²SCAN+U", "program": "dft", "energy_above_hull_meV_per_atom": 44, "magnetic_order": "ferrimagnetic", "kind_of_order_is_decided_in_this_method": false}, "notes_on_the_results": {"notes": ["Every transition is moved up by 1.02 eV, which makes the least direct gap 1.55 eV, as in HSE06. The band gap in HSE06 is 1.23 eV, and without phonons nothing is absorbed between the two.", "The transition across r²SCAN+U's least direct gap, at a point near k = (0.22, 0.89, 0.11), is weak: its Kane energy 2|p|²/m is 0.05 eV, as a mean over polarisations. No transition at that point up to 3.0 eV higher has a mean Kane energy of 1 eV. But absorption is strong just above that gap, so the transition across the least direct gap doesn't describe the edge.", "Up to 9 eV, the mean ε₂, smoothed by 0.1 eV, has peaks of 5.1 at 1.7 eV, 2.6 at 3.3 eV, 3.2 at 3.9 eV and 4.9 at 6.0 eV.", "Light of 589 nm lies above the direct gap, so the index there is the real part of a complex one, which we haven't tested and which can change fast with the wavelength. The mean index rises by 0.0851 from 656 to 486 nm, for an Abbe number of 13.2, which doesn't count, since the crystal absorbs at or near those wavelengths.", "Sunlight (AM1.5G) offers 38.7 mA/cm² above the band gap of 1.23 eV, of which a film 500 nm thick on a mirror, with no reflection at its front, absorbs 27.1 by direct transitions. With only the radiative loss of a perfect absorber with that gap, a film's efficiency would be 23.0%. With so indirect a gap a real film also absorbs with a phonon's help, as silicon does, and could be far more efficient. That is as uncertain as the absorption near the edge.", "The shift exceeds the gap that it corrects, so the strength of the absorption near the edge is uncertain. Where that absorption is strong, the index is uncertain too, even at long wavelengths. In a magnet one shift for all transitions is crude, and those within an ion's own shell, which colour many such crystals, are missing.", "The remaining notes are on the crystal's structure and ground state.", "The crystal's relaxation began in space group P6_3mc with 28 atoms in the primitive cell, and didn't keep that symmetry.", "Learned potentials relaxed some other structures of this formula and put them higher, and DFT didn't calculate them, so one may still be lower.", "The magnetic order is undecided, since the runs disagree on how the lowest states rank.", "Against the structure on which the magnetic orders were first compared, the lowest one's relaxation strains the crystal by up to 1.3% and shifts atoms by up to 0.11 Å."]}, "run_times": {"this_property": ["HSE06 single point with band energies (28 atoms, 24 k-points, bands at 6 k-points, spin-polarised): 2.7 min on 16 vCPUs (Intel Xeon).", "r²SCAN+U single point with independent-particle optics (28 atoms, 128 k-points, 32-point k-mesh for the optics, 220 bands, k·p interpolation between the k-points, spin-polarised): 3.0 min on 16 vCPUs (Intel Xeon).", "r²SCAN+U single point with independent-particle optics (28 atoms, 128 k-points, 1 k-point for the optics, 65 empty bands, spin-polarised): 3.7 min on 16 vCPUs (Intel Xeon).", "Together these used 2.5 vCPU-hours."]}}